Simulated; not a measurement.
{"formula": "Zr5As2Te4", "space_group": "R-3m", "property": "band gap", "method": {"name": "HSE06, without phonons or spin–orbit coupling, but for the values that name the coupling", "program": "dft", "known_error": "In our tests HSE06 closed several narrow gaps, of up to 0.3 eV, and an optical one of 0.75 eV. A zero can also be false where the real crystal has a lower symmetry."}, "notes": ["The calculation keeps the crystal's symmetry, so it could miss a gap that needs orbitals or charges to order, or atoms to pair."], "values": {"band_gap_eV": 0.0, "band_gap_with_spin_orbit_eV": 0.0}, "structure": {"cell": {"a": 3.878, "c": 61.804}, "sites": [["Zr", "3a", 0, 0, 0], ["Zr", "6c", 0, 0, 0.0626], ["Zr", "6c", 0, 0, 0.4437], ["As", "6c", 0, 0, 0.2473], ["Te", "6c", 0, 0, 0.1403], ["Te", "6c", 0, 0, 0.3637]], "relaxed_in": "r²SCAN+rVV10", "starting_structure": "a calculated one, made by putting other elements into a structure from the Materials Project or the Crystallography Open Database and relaxing it with the learned potential PET-OMat"}, "ground_state": {"method": "r²SCAN+rVV10", "program": "dft", "energy_above_hull_meV_per_atom": 12, "band_gap_eV": 0.0, "band_gap_with_spin_orbit_eV": 0.0, "magnetic_order": "none"}, "notes_on_the_results": {"notes": ["When HSE06 is made self-consistent with spin–orbit coupling, there is still no gap."]}, "run_times": {"this_property": ["HSE06 single point with band energies (11 atoms, 64 k-points, bands at 10 k-points): 2.1 min on 16 vCPUs (AMD EPYC).", "r²SCAN+SOC single point with band energies (11 atoms, 121 k-points, with a search for the band edges over many further k-points): 42 s on 16 vCPUs (AMD EPYC).", "HSE06+SOC single point with band energies (11 atoms, 64 k-points, bands at 4 k-points): 2.8 min on 32 vCPUs (AMD EPYC).", "r²SCAN single point, 2 runs (11 atoms): 7 s (49 k-points) and 25 s (338 k-points) on 4 vCPUs (AMD EPYC).", "r²SCAN single point with band energies, 2 runs (11 atoms, 200 k-points): 12 s (bands at 104 k-points) and 24 s (bands at 269 k-points) on 16 vCPUs (AMD EPYC).", "r²SCAN single point with band energies, 2 runs (11 atoms, 200 k-points): 17 s (bands at 19 k-points) and 21 s (bands at 34 k-points) on 4 vCPUs (AMD EPYC).", "Together these used 2.5 vCPU-hours."]}}